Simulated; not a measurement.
{"series": "Loss of a proton from Sr(II) with 1 × L-tartrate, at a net charge of q", "what_changes": "the net charge q, by protons", "about": "These values are gathered from the members' own records, and the series may have further members that aren't given here. A pair of members is compared in the methods that have both. The methods disagree on it if two put it in opposite orders, each by more than any stated margin, and it's otherwise too close to tell if one is within that margin. Signs are counted likewise. A percentage is null where the mean size is within the margin. Agreement between methods doesn't show that they're right.", "quantities": [{"quantity": "pKa, with 12 outer waters", "methods_and_checks": ["Single points in def2-TZVPD and SMD water, with any CCSD(T) in a local approximation (DLPNO) and near its basis limit, on B3LYP-D4's structures and vibrations of the lowest forms that a learned potential proposed, at 25 °C. Any CCSD(T) has ωB97M-V's outer waters. All methods share their arrangements, which scatter by about 6 kJ/mol a solute, so small differences between members may be chance. Against 183 pKa values of complexes and oxoacids that were measured, or follow from measured constants, ωB97M-V's values with 12 outer waters were 1.6 powers of ten off on average (26% of their mean size), with a mean error of −0.3. The other methods' average misses were: PBE0-D3(BJ) 2.2, r²SCAN-D4 2.6, CCSD(T) 2.1 (on 81). Between like-charged cases that differ only in the ion or the ligand, the 1548 changes were off by 55% of their measured mean size, and 90% of the 1221 of a power of ten or more had the right sign. Within one oxidation state, the 563 changes were off by 80% of their measured mean size, and 85% of the 362 of a power of ten or more had the right sign. The check of ωB97M-V, whose marks were 2 powers of ten, 50% and 85%, was missed. "], "members": [{"member": "q = +1", "note": "[Sr(C₄H₅O₆)(H₂O)₇]⁺ ⇌ [Sr(C₄H₄O₆)(H₂O)₆] + H₂O + H⁺.", "ωB97M-V": 4.4, "PBE0-D3(BJ)": 3.0, "r²SCAN-D4": 3.0}, {"member": "q = 0", "note": "[Sr(C₄H₄O₆)(H₂O)₆] ⇌ [Sr(C₄H₄O₆)(OH)(H₂O)₅]⁻ + H⁺.", "ωB97M-V": 12.2, "PBE0-D3(BJ)": 11.7, "r²SCAN-D4": 10.1}], "agreement": {"margin": 0.5, "all methods": {"on_each_member's_sign": {"agree": 2, "disagree": 0}, "on_each_pair's_order": {"agree": 1, "disagree": 0}}, "PBE0-D3(BJ) against ωB97M-V": {"on_each_member's_sign": {"agree": 2, "disagree": 0}, "on_each_pair's_order": {"agree": 1, "disagree": 0}, "mean_difference": -0.95, "mean_absolute_difference_as_percent_of_the_mean_size": 11.4, "mean_absolute_difference_in_changes_between_members_as_percent_of_their_mean_size": 11.5}, "r²SCAN-D4 against ωB97M-V": {"on_each_member's_sign": {"agree": 2, "disagree": 0}, "on_each_pair's_order": {"agree": 1, "disagree": 0}, "mean_difference": -1.75, "mean_absolute_difference_as_percent_of_the_mean_size": 21.1, "mean_absolute_difference_in_changes_between_members_as_percent_of_their_mean_size": 9.0}}}, {"quantity": "pKa, with no outer waters", "methods_and_checks": ["Single points in def2-TZVPD and SMD water, with any CCSD(T) in a local approximation (DLPNO) and near its basis limit, on B3LYP-D4's structures and vibrations of the lowest forms that a learned potential proposed, at 25 °C. Each species' form was chosen by ωB97M-V, allowing for outer waters, and so needn't be its lowest without them, or in another method. Against 184 pKa values of complexes and oxoacids that were measured, or follow from measured constants, ωB97M-V's values with no outer waters were 3.7 powers of ten off on average (61% of their mean size), with a mean error of −1.6. The other methods' average misses were: PBE0-D3(BJ) 3.7, r²SCAN-D4 3.6, LC-ωPBE-D3(BJ) 3.8, CCSD(T) 4.3 (on 98). Between like-charged cases that differ only in the ion or the ligand, the 1583 changes were off by 91% of their measured mean size, and 87% of the 1256 of a power of ten or more had the right sign. Within one oxidation state, the 564 changes were off by 118% of their measured mean size, and 85% of the 363 of a power of ten or more had the right sign. The check of ωB97M-V, whose marks were 2 powers of ten, 50% and 85%, was missed. "], "members": [{"member": "q = +1", "note": "[Sr(C₄H₅O₆)(H₂O)₇]⁺ ⇌ [Sr(C₄H₄O₆)(H₂O)₆] + H₂O + H⁺.", "ωB97M-V": 1.0, "PBE0-D3(BJ)": 4.9, "r²SCAN-D4": 3.5, "LC-ωPBE-D3(BJ)": 4.2}, {"member": "q = 0", "note": "[Sr(C₄H₄O₆)(H₂O)₆] ⇌ [Sr(C₄H₄O₆)(OH)(H₂O)₅]⁻ + H⁺.", "ωB97M-V": 17.5, "PBE0-D3(BJ)": 18.2, "r²SCAN-D4": 17.9, "LC-ωPBE-D3(BJ)": 19.1}], "agreement": {"margin": 0.5, "all methods": {"on_each_member's_sign": {"agree": 2, "disagree": 0}, "on_each_pair's_order": {"agree": 1, "disagree": 0}}, "PBE0-D3(BJ) against ωB97M-V": {"on_each_member's_sign": {"agree": 2, "disagree": 0}, "on_each_pair's_order": {"agree": 1, "disagree": 0}, "mean_difference": 2.3, "mean_absolute_difference_as_percent_of_the_mean_size": 24.9, "mean_absolute_difference_in_changes_between_members_as_percent_of_their_mean_size": 19.4}, "r²SCAN-D4 against ωB97M-V": {"on_each_member's_sign": {"agree": 2, "disagree": 0}, "on_each_pair's_order": {"agree": 1, "disagree": 0}, "mean_difference": 1.45, "mean_absolute_difference_as_percent_of_the_mean_size": 15.7, "mean_absolute_difference_in_changes_between_members_as_percent_of_their_mean_size": 12.7}, "LC-ωPBE-D3(BJ) against ωB97M-V": {"on_each_member's_sign": {"agree": 2, "disagree": 0}, "on_each_pair's_order": {"agree": 1, "disagree": 0}, "mean_difference": 2.4, "mean_absolute_difference_as_percent_of_the_mean_size": 25.9, "mean_absolute_difference_in_changes_between_members_as_percent_of_their_mean_size": 9.7}}}]}